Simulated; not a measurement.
{"formula": "Ca2Zn6In", "space_group": "P-3m1", "property": "orbital make-up of the electronic states", "method": {"name": "r²SCAN, with Löwdin's projections of the states", "program": "our DFT code", "known_error": "In our tests on 61 crystals, our DFT code and VASP agreed within 0.05 eV on a centre and 1 point on a share nine times in ten, but another choice of orbitals often changes a share by 10 to 60% of itself, and typically moves a centre by 0.1 eV, or by 0.3 for an early metal's d and 0.7 for a metal's p."}, "notes": ["Our DFT code projects the states on free atoms' orbitals, made orthogonal by Löwdin's method, and our own script averages over energy, so counts and shares are approximate.", "A shell's centre is the mean energy of the middle 80% of its filled states, over all its element's atoms, and its marks are the means around their 10% and 90% points. Its count includes its share of the bonds, so a formally empty shell has one too.", "In our tests against measurement (in arXiv:1505.05245 and arXiv:2007.11150), r²SCAN put the d states of Zn and Cd 1.6 to 3.2 eV too high.", "Energies are from the Fermi level, and states are counted down to −17 eV. A shell may have gaps between its marks, so its centre is a mean and needn't be a level. Weight in a distant band can pull a mark far out, and the centre too.", "Densities of states are of both spins, and are converged to about 5%, except beside narrow peaks and in dips. Those at the Fermi level are averaged over about 0.1 eV, so beside a steep edge they take in its tail.", "The empty d shell of Ca is projected on for the shares, and not for the counts.", "The d shell of Ca is wide enough to take in part of the neighbours' states, so its weight at the Fermi level can be too high.", "These states are calculated without spin–orbit coupling, which would split In 5p."], "caution": "Some of these results are doubtful; see the notes after them.", "values": {"filled_shells": {"Zn 3d": {"electrons_per_atom": 10.0, "centre_eV": -7.56, "lower_mark_eV": -8.0, "upper_mark_eV": -7.1}, "In 5s": {"electrons_per_atom": 1.6, "centre_eV": -5.86, "lower_mark_eV": -8.4, "upper_mark_eV": -2.2}, "In 5p": {"electrons_per_atom": 3.7, "centre_eV": -2.47, "lower_mark_eV": -6.0, "upper_mark_eV": -0.5}}, "states_at_the_fermi_level_per_eV_per_atom": 0.32, "mean_states_per_eV_per_atom_in_ranges_from_the_fermi_level": {"−1.5 to 0 eV": 0.37, "−0.3 to 0 eV": 0.38, "0 to 0.3 eV": 0.32, "0 to 1.5 eV": 0.4}, "shares_at_the_fermi_level_percent": {"Ca 3d": 29, "In 5p": 15, "In 5s": 1, "Zn 3d": 1, "the rest": 53}, "states_at_the_fermi_level_per_eV_per_atom_of_its_element": {"Ca 3d": 0.42, "Zn 3d": 0.006, "In 5s": 0.037, "In 5p": 0.43}}, "structure": {"cell": {"a": 5.784, "c": 6.016}, "sites": [["Ca", "2d", "1/3", "2/3", 0.1479], ["Zn", "6i", 0.1833, 0.8167, 0.6473], ["In", "1a", 0, 0, 0]], "relaxed_in": "r²SCAN", "starting_structure": "a calculated one from the Alexandria database"}, "ground_state": {"method": "r²SCAN", "program": "our DFT code", "energy_above_hull_meV_per_atom": 56, "magnetic_order": "none"}, "notes_on_the_results": {"notes": ["Within 1.5 eV of the Fermi level the density of states, per eV and atom and averaged over about 0.1 eV, is highest (0.47) at +0.55 eV. Within 1.5 eV of the Fermi level it is lowest (0.28) at the upper end of that range.", "The rest of the states lies in shells that aren't named, such as most elements' outer s, or in no orbital, as between the atoms. At the Fermi level it is so large that the named shells are a poor description. Most metals' empty p shells aren't projected on, so their neighbours' counts and shares take in part of that weight."]}, "run_times": {"this_property": ["Our DFT code, r²SCAN single point with density of states, 2 runs (9 atoms, 294 k-points, 1,859-point k-mesh for the density of states): 14 s each on 16 vCPUs (AMD EPYC).", "Of these, the runs added for the analysis of the shells (methods run: r²SCAN) used 3.7 vCPU-minutes.", "Of these, the runs added for the analysis of the Fermi level (methods run: r²SCAN) used 3.7 vCPU-minutes.", "A calculation may also rest on runs that weren't added for it."]}}